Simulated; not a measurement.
{"formula": "ZrSn2O6", "space_group": "P-31m", "property": "relaxed structure and formation energy", "method": {"name": "r²SCAN", "program": "dft", "known_error": "On oxides and halides in our tests, it missed measured formation enthalpies by 0.07 eV per atom and volumes by 1% on average. Its competing phases and elements may have used any of our builds. Put on one zero, their energies agreed within 0.13 meV per atom in nine of ten, but about one magnetic run in fifty ended in another state."}, "notes": ["A learned potential took the relaxation's first steps, and DFT finished it. No distortion of lower symmetry was looked for, except any that an order of spins or orbitals brings, so the crystal may be unstable against one.", "The values with spin–orbit coupling rest on a further run, with no atom moved. All the others leave it out.", "The hull is built from a list of measured and predicted phases of these elements, in the same method. Most of those were relaxed by a learned potential and then loosely by DFT, which in a few left the potential's cell as it was.", "In our tests the cohesive energies of 22 transition metals missed by 0.4 eV per atom on average, and a compound carries its elements' errors in proportion.", "The formation energy is relative to ω-Zr (lower in r²SCAN than its usual form), grey Sn and O₂ molecules.", "Our list of phases has no other structure of this formula, so none was compared.", "The gap in r²SCAN is typically 20 to 30% too narrow, by our tests."], "values": {"formation_energy_eV_per_atom": -2.394, "energy_above_hull_meV_per_atom": 99, "cohesive_energy_eV_per_atom": 5.64, "band_gap_eV": 3.95, "gap_is_direct": true, "least_direct_gap_eV": 3.95, "density_g_per_cm3": 6.41, "volume_Å3_per_atom": 12.22, "magnetic_order": "none", "formation_energy_with_spin_orbit_eV_per_atom": -2.389, "band_gap_with_spin_orbit_eV": 3.95, "least_direct_gap_with_spin_orbit_eV": 3.95, "dimensions_of_bonding": 3, "is_polar": false, "nearest_neighbours_Å": {"Sn–O": 2.07, "Zr–O": 2.13}, "neighbours": {"Zr": "6 O at 2.13 Å [ZrO₆ octahedron]", "Sn": "6 O at 2.07 Å [SnO₆ octahedron, angles 85 to 94°]", "O": "2 Sn at 2.07 Å and 1 Zr at 2.13 Å"}, "shortest_distances_of_other_pairs_Å": {"Sn–Sn": 3.04, "Zr–Sn": 3.81}, "lowest_mixture_of_other_formulas": [{"formula": "SnO2", "space_group": "P4_2/mnm", "share_of_atoms": 0.667, "formation_energy_eV_per_atom": -1.869, "structure_is_from": "the Materials Project"}, {"formula": "ZrO2", "space_group": "P2_1/c", "share_of_atoms": 0.333, "formation_energy_eV_per_atom": -3.742, "structure_is_from": "the Materials Project"}], "energy_above_that_mixture_meV_per_atom": 99}, "structure": {"cell": {"a": 5.266, "c": 4.579}, "sites": [["Zr", "1a", 0, 0, 0], ["Sn", "2d", "1/3", "2/3", 0.5], ["O", "6k", 0.3358, 0, 0.2594]], "relaxed_in": "r²SCAN", "before_relaxation": {"source": "a calculated one from the Alexandria database", "space_group": "P-31m", "cell": {"a": 5.335, "c": 4.637}, "sites": [["Zr", "1a", 0, 0, 0], ["Sn", "2d", "1/3", "2/3", 0.5], ["O", "6k", 0.3353, 0, 0.2588]]}}, "notes_on_the_results": {"notes": ["Through its 6 O, Zr shares corners with 12 Sn. Through its 6 O, Sn shares edges with 3 Sn, and corners with 6 Zr.", "No moments survive from a start with parallel spins.", "The band gap is direct, at Γ."]}, "run_times": {"relaxation_and_ground_state": ["The learned potential PET-MAD, first guess at the structure, which DFT may not use (9 atoms): 12 s on 4 vCPUs (Intel Xeon).", "r²SCAN single point, 3 runs (9 atoms): from 4 s (80 k-points) to 8 s (392 k-points) on 4 vCPUs (AMD EPYC), summing to 20 s.", "r²SCAN relaxation (9 atoms, 96 k-points, 5 steps): 7 s on 4 vCPUs (AMD EPYC).", "r²SCAN single point with band energies, 2 runs (9 atoms, 96 k-points): 6 s (bands at 13 k-points) and 8 s (bands at 81 k-points) on 4 vCPUs (AMD EPYC).", "r²SCAN+SOC single point with band energies (9 atoms, 80 k-points, bands at 8 k-points): 8 s on 4 vCPUs (AMD EPYC).", "Together these used 4.1 vCPU-minutes."]}}